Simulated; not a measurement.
{"formula": "Ca4AsBr5", "space_group": "C2/m", "property": "Bader charges", "method": {"name": "r²SCAN+rVV10, with Bader's analysis of the density", "program": "our DFT code", "known_error": "In our tests on over 100 crystals, our DFT code's and VASP's mean charges of an element differed by 0.01 e in the median, and by about 0.3 e at most, in perchlorates, where our DFT code's match a calculation with all the electrons."}, "notes": ["A Bader charge is not an oxidation state: in a salt it's usually smaller, and in an alloy it also counts how the atoms share the space.", "Our own script averages the atoms' charges, and gives any maximum of the density on a bond between two like atoms of a non-metal or metalloid to those atoms.", "The remaining notes are on the crystal's structure and ground state.", "The gap of a halide in r²SCAN+rVV10 is typically 25 to 35% too narrow, by our tests."], "values": {"mean_charges_e": {"Ca": 1.51, "As": -1.99, "Br": -0.81}, "mean_basin_volumes_Å3": {"Ca": 14.0, "As": 40.5, "Br": 41.0}}, "structure": {"cell": {"a": 18.193, "b": 4.222, "c": 8.247, "beta": 105.53}, "sites": [["Ca", "4i", 0.1636, 0, 0.1048], ["Ca", "4i", 0.497, 0, 0.7597], ["As", "2a", 0, 0, 0], ["Br", "2c", 0, 0, 0.5], ["Br", "4i", 0.3311, 0, 0.1484], ["Br", "4i", 0.3301, 0, 0.655]], "relaxed_in": "r²SCAN+rVV10", "starting_structure": "a calculated one from the Alexandria database"}, "ground_state": {"method": "r²SCAN+rVV10", "program": "our DFT code", "energy_above_hull_meV_per_atom": 2, "magnetic_order": "none"}, "run_times": {"this_property": ["Our DFT code, r²SCAN+rVV10 single point with Bader charges (10 atoms, 135 k-points): 15 s on 16 vCPUs (Intel Xeon)."]}}